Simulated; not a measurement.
{"formula": "MnRu6Ga5", "space_group": "Cmmm", "property": "Bader charges", "method": {"name": "r²SCAN, with Bader's analysis of the density", "program": "our DFT code", "known_error": "In our tests on over 100 crystals, our DFT code's and VASP's mean charges of an element differed by 0.01 e in the median, and by about 0.3 e at most, in perchlorates, where our DFT code's match a calculation with all the electrons."}, "notes": ["A Bader charge is not an oxidation state: in a salt it's usually smaller, and in an alloy it also counts how the atoms share the space.", "Our own script averages the atoms' charges, and gives any maximum of the density on a bond between two like atoms of a non-metal or metalloid to those atoms.", "Electrons between the atoms, as in an electride, count as an atom's unless the density has a maximum there.", "The remaining notes are on the crystal's structure and ground state.", "r²SCAN can give a metal moments that are too large, or that the real one lacks, and can choose the wrong order."], "structure": {"cell": {"a": 4.23, "b": 12.697, "c": 5.992}, "sites": [["Mn", "2a", 0, 0, 0], ["Ru", "4l", 0, 0.5, 0.251], ["Ru", "8n", 0, 0.1669, 0.2499], ["Ga", "2d", 0, 0, 0.5], ["Ga", "4i", 0, 0.3365, 0], ["Ga", "4j", 0, 0.3345, 0.5]], "relaxed_in": "r²SCAN", "starting_structure": "a calculated one from the Alexandria database"}, "values": {"mean_charges_e": {"Mn": 0.77, "Ru": -0.56, "Ga": 0.52}, "mean_basin_volumes_Å3": {"Mn": 9.8, "Ru": 16.1, "Ga": 10.8}}, "ground_state": {"method": "r²SCAN", "program": "our DFT code", "energy_above_hull_meV_per_atom": 0, "magnetic_order": "antiferromagnetic"}, "run_times": {"this_property": ["Our DFT code, r²SCAN single point with Bader charges (24 atoms, 280 k-points, spin-polarised): 92 s on 16 vCPUs (AMD EPYC)."]}}